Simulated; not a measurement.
{"material": "amorphous Lu₂O₃ on GaAs", "family": "amorphous insulators on silicon, germanium and other cubic channels", "design": {"channel": "GaAs", "host": "Lu", "guest": null, "share": 0.5, "nitrogen": 0}, "what": "one periodic stack of amorphous Lu₂O₃ and GaAs(001), with two interfaces", "formula": "Ga48Lu50As40O87", "method": "A stack is periodic, with two abrupt interfaces on GaAs(001), and has no native oxide, interlayer, hydrogen or fixed charge. Both of the channel's faces end in Ga. The insulator has just enough extra anions to take the electrons of the faces' cut bonds. The insulator was melted and quenched between the faces by the learned potential PET-MAD, with every mass set to 25 u, under restraints that keep the channel whole, its back bonds free of anions, the anions apart and the film unpolarised. Then r²SCAN relaxed it for up to about eight steps at one k-point, with the channel's inner planes held, and lined up the two sides by the potentials at their atoms. The insulator's edges are medians over 6 cells of the glass alone, which PET-MAD quenched and r²SCAN relaxed. They are from PBE0 with 1/ε∞ of exact exchange, in one snapshot of PET-MAD's zero-point and 300 K vibrations. The channel's edges are HSE06's at r²SCAN's lattice, with the valence edge raised as spin–orbit coupling raises r²SCAN's. The code is our DFT code, but for the channel's lattice and spin–orbit shift and the glass's ε∞, which are VASP's.", "check_against_measurements": {"summary": "This method failed its check, against internal photoemission from one group on 12 channels and photoemission from seven groups on silicon. Between channels, a change in the insulator's conduction edge over the channel's valence edge was 0.68 eV off (root mean square), where 0.5 was allowed and predicting no change gives 0.70. A change of insulator was 0.69 eV off for electrons, against 0.64, and 0.87 for holes, against 0.92. Without silica, both were about twice as far off as predicting no change. Against internal photoemission, the conduction edges of insulators other than silica lay 0.5 eV too low on silicon, on average, and 0.5 eV too high on germanium. Barriers for holes were 0.7 eV too high on average, and Al₂O₃'s and HfO₂'s on silicon 0.9 to 2.3 eV too high. Nine of the alloy channels weren't compared, SiGe among them. The channel's gap, which the barrier for electrons subtracts, is unchecked, as are the density, the permittivity and the bonds.", "properties": {}}, "caveats": ["The potential feels no long-range field, and it sets where the ions near the interface end up, and so the interface's dipole. Melting eight pairs again in r²SCAN moved their mean barriers by up to 0.7 eV, and the standard errors leave that out.", "A stack has a gap if r²SCAN gives it over 0.3 eV at its one k-point. The others are averaged in, and the mean is unsound if they are the majority.", "By our own rule, a cell is partly crystallised if its cations' strongest Bragg peak is over half a perfect crystal's. Glassy ones have 0.15 to 0.4 of it, and some lie between.", "The hybrid's gaps of these glasses can miss those of real films by about 2 eV either way. Silica's is 9.9 eV against a measured 8.9 (Afanas'ev and Stesmans, 2000)."], "this_stack": {"electron_barrier_ev": 2.472, "hole_barrier_ev": 1.791, "r2scan_gap_at_one_k_point_ev": 1.771}, "mean_of_all_stacks": {"electron_barrier_ev": 1.903, "hole_barrier_ev": 2.36, "percent_with_a_gap": 100.0}, "partly_crystallised": false, "strongest_bragg_peak_of_the_cations": 0.36, "mean_atom_of_the_channel_faces": {"bonds_to_insulator_anions": 1.938, "bonds_to_insulator_cations": 0.0, "bonds_along_the_face": 0.0, "share_with_under_four_bonds": 0.062}, "largest_force_left_ev_angstrom": 0.131, "quench_ps": 13.8, "structure_from_learned_potential": {"lattice_angstrom": [[11.336, 0.0, 0.0], [0.0, 11.336, 0.0], [0.0, 0.0, 31.16]], "sites_fractional": [["Ga", 0.0031, 0.9653, 0.4615], ["Ga", 0.2813, 0.2883, 0.4395], ["Ga", 0.0353, 0.5289, 0.4575], ["Ga", 0.2447, 0.7485, 0.4531], ["Ga", 0.5507, 0.0412, 0.462], ["Ga", 0.7657, 0.241, 0.4507], ["Ga", 0.4804, 0.4802, 0.457], ["Ga", 0.786, 0.7692, 0.4632], ["As", 0.1217, 0.3846, 0.4054], ["As", 0.3882, 0.1219, 0.4132], ["As", 0.1337, 0.8798, 0.4078], ["As", 0.3785, 0.6239, 0.4087], ["As", 0.6301, 0.377, 0.4122], ["As", 0.8923, 0.1112, 0.4119], ["As", 0.6366, 0.8796, 0.415], ["As", 0.8771, 0.6228, 0.4147], ["Ga", 0.0, 0.247, 0.3635], ["Ga", 0.2566, 0.0056, 0.3637], ["Ga", 0.0007, 0.7491, 0.3654], ["Ga", 0.2534, 0.5052, 0.361], ["Ga", 0.5048, 0.2534, 0.3646], ["Ga", 0.7551, 0.0009, 0.3646], ["Ga", 0.5055, 0.7551, 0.3652], ["Ga", 0.7513, 0.503, 0.3656], ["As", 0.125, 0.125, 0.3183], ["As", 0.375, 0.375, 0.3183], ["As", 0.125, 0.625, 0.3183], ["As", 0.375, 0.875, 0.3183], ["As", 0.625, 0.125, 0.3183], ["As", 0.875, 0.375, 0.3183], ["As", 0.625, 0.625, 0.3183], ["As", 0.875, 0.875, 0.3183], ["Ga", 0.0, 0.0, 0.2729], ["Ga", 0.25, 0.25, 0.2729], ["Ga", 0.0, 0.5, 0.2729], ["Ga", 0.25, 0.75, 0.2729], ["Ga", 0.5, 0.0, 0.2729], ["Ga", 0.75, 0.25, 0.2729], ["Ga", 0.5, 0.5, 0.2729], ["Ga", 0.75, 0.75, 0.2729], ["As", 0.125, 0.375, 0.2274], ["As", 0.375, 0.125, 0.2274], ["As", 0.125, 0.875, 0.2274], ["As", 0.375, 0.625, 0.2274], ["As", 0.625, 0.375, 0.2274], ["As", 0.875, 0.125, 0.2274], ["As", 0.625, 0.875, 0.2274], ["As", 0.875, 0.625, 0.2274], ["Ga", 0.0, 0.25, 0.1819], ["Ga", 0.25, 0.0, 0.1819], ["Ga", 0.0, 0.75, 0.1819], ["Ga", 0.25, 0.5, 0.1819], ["Ga", 0.5, 0.25, 0.1819], ["Ga", 0.75, 0.0, 0.1819], ["Ga", 0.5, 0.75, 0.1819], ["Ga", 0.75, 0.5, 0.1819], ["As", 0.125, 0.125, 0.1364], ["As", 0.375, 0.375, 0.1364], ["As", 0.125, 0.625, 0.1364], ["As", 0.375, 0.875, 0.1364], ["As", 0.625, 0.125, 0.1364], ["As", 0.875, 0.375, 0.1364], ["As", 0.625, 0.625, 0.1364], ["As", 0.875, 0.875, 0.1364], ["Ga", 0.0063, 0.9971, 0.0885], ["Ga", 0.2417, 0.2549, 0.0895], ["Ga", 0.9926, 0.5042, 0.0879], ["Ga", 0.2416, 0.7531, 0.09], ["Ga", 0.4995, 0.0024, 0.0929], ["Ga", 0.7488, 0.2524, 0.0904], ["Ga", 0.4976, 0.5006, 0.0937], ["Ga", 0.7516, 0.7476, 0.0915], ["As", 0.1191, 0.3853, 0.04], ["As", 0.3648, 0.1124, 0.0473], ["As", 0.1237, 0.8672, 0.0358], ["As", 0.3649, 0.6168, 0.0502], ["As", 0.6133, 0.3808, 0.0449], ["As", 0.8781, 0.127, 0.046], ["As", 0.627, 0.8774, 0.0491], ["As", 0.8531, 0.624, 0.0381], ["Ga", 0.9933, 0.2519, 0.9972], ["Ga", 0.2914, 0.9591, 0.9943], ["Ga", 0.9681, 0.7586, 0.9909], ["Ga", 0.2716, 0.4901, 0.995], ["Ga", 0.4675, 0.2603, 0.0072], ["Ga", 0.7662, 0.9842, 0.0044], ["Ga", 0.4918, 0.7483, 0.0125], ["Ga", 0.6709, 0.5417, 0.994], ["O", 0.5113, 0.6505, 0.7924], ["Lu", 0.3304, 0.7752, 0.5897], ["O", 0.8483, 0.4281, 0.8718], ["O", 0.8943, 0.5505, 0.6623], ["O", 0.7508, 0.8599, 0.7864], ["O", 0.282, 0.7038, 0.8646], ["O", 0.5232, 0.0884, 0.8715], ["Lu", 0.0115, 0.2475, 0.7466], ["O", 0.1773, 0.6428, 0.5701], ["Lu", 0.9169, 0.6781, 0.7076], ["O", 0.6989, 0.5625, 0.719], ["O", 0.2265, 0.9214, 0.8053], ["O", 0.9888, 0.0422, 0.6144], ["O", 0.5049, 0.9625, 0.5101], ["O", 0.012, 0.3125, 0.8273], ["Lu", 0.9961, 0.2683, 0.8949], ["O", 0.3242, 0.045, 0.9441], ["O", 0.8727, 0.3657, 0.7648], ["O", 0.559, 0.6472, 0.9723], ["O", 0.1464, 0.1543, 0.779], ["Lu", 0.209, 0.3057, 0.822], ["O", 0.0817, 0.7066, 0.6768], ["O", 0.3415, 0.1692, 0.7119], ["Lu", 0.0385, 0.5901, 0.6189], ["O", 0.0862, 0.9746, 0.5118], ["O", 0.7399, 0.3045, 0.6638], ["Lu", 0.5849, 0.9122, 0.6695], ["O", 0.9086, 0.1129, 0.7912], ["O", 0.3462, 0.3473, 0.9768], ["O", 0.4049, 0.6391, 0.6262], ["O", 0.8897, 0.858, 0.691], ["O", 0.9339, 0.7522, 0.5855], ["O", 0.6523, 0.1414, 0.7972], ["O", 0.3924, 0.1241, 0.7965], ["O", 0.0889, 0.449, 0.5046], ["Lu", 0.516, 0.0168, 0.9334], ["O", 0.7868, 0.6224, 0.8181], ["Lu", 0.7454, 0.7757, 0.5796], ["Lu", 0.4596, 0.405, 0.9196], ["O", 0.6861, 0.0197, 0.7124], ["Lu", 0.8055, 0.2531, 0.8191], ["O", 0.5401, 0.1986, 0.574], ["O", 0.1787, 0.4948, 0.836], ["O", 0.322, 0.0721, 0.5815], ["Lu", 0.515, 0.0063, 0.5778], ["Lu", 0.5531, 0.2681, 0.6453], ["O", 0.683, 0.9391, 0.6079], ["O", 0.9888, 0.9257, 0.8733], ["Lu", 0.7834, 0.4531, 0.6192], ["O", 0.3727, 0.5119, 0.7023], ["Lu", 0.1353, 0.7477, 0.8045], ["O", 0.881, 0.3187, 0.96], ["Lu", 0.9699, 0.5003, 0.8139], ["O", 0.9283, 0.1332, 0.7016], ["Lu", 0.6989, 0.2635, 0.5421], ["O", 0.1614, 0.8733, 0.5921], ["Lu", 0.1307, 0.0572, 0.5694], ["O", 0.7031, 0.0562, 0.955], ["Lu", 0.3442, 0.2569, 0.5654], ["O", 0.6061, 0.3324, 0.8826], ["Lu", 0.7107, 0.3815, 0.7305], ["O", 0.1527, 0.1636, 0.8709], ["O", 0.6566, 0.3816, 0.802], ["O", 0.0772, 0.1816, 0.9541], ["O", 0.8311, 0.1666, 0.8856], ["O", 0.2731, 0.6731, 0.7664], ["O", 0.9408, 0.467, 0.5826], ["Lu", 0.9855, 0.3296, 0.5434], ["O", 0.1564, 0.4829, 0.6549], ["Lu", 0.064, 0.7869, 0.5389], ["Lu", 0.6446, 0.9716, 0.8295], ["O", 0.3494, 0.3066, 0.8808], ["O", 0.1822, 0.9841, 0.6862], ["O", 0.357, 0.38, 0.4785], ["Lu", 0.8979, 0.4974, 0.9351], ["Lu", 0.6723, 0.691, 0.7681], ["O", 0.3845, 0.381, 0.7985], ["Lu", 0.528, 0.1057, 0.7374], ["O", 0.0669, 0.4297, 0.9169], ["O", 0.5631, 0.7593, 0.7117], ["Lu", 0.6728, 0.4995, 0.8539], ["O", 0.6719, 0.4337, 0.561], ["Lu", 0.8779, 0.7955, 0.8364], ["O", 0.0159, 0.6641, 0.8505], ["Lu", 0.2564, 0.0361, 0.7469], ["Lu", 0.362, 0.5635, 0.8204], ["Lu", 0.5353, 0.5561, 0.5733], ["O", 0.7013, 0.7419, 0.5119], ["O", 0.8455, 0.3018, 0.4966], ["O", 0.8753, 0.8886, 0.9745], ["Lu", 0.145, 0.5941, 0.897], ["O", 0.7027, 0.4717, 0.9419], ["Lu", 0.3353, 0.0615, 0.6537], ["Lu", 0.2489, 0.2061, 0.9283], ["O", 0.1675, 0.381, 0.7477], ["Lu", 0.5108, 0.7699, 0.4997], ["O", 0.749, 0.8861, 0.8767], ["O", 0.1212, 0.6616, 0.4779], ["O", 0.9148, 0.8446, 0.4854], ["Lu", 0.1758, 0.5595, 0.7177], ["O", 0.4741, 0.8735, 0.8921], ["O", 0.836, 0.2399, 0.586], ["O", 0.4187, 0.9516, 0.7181], ["Lu", 0.2539, 0.5452, 0.5198], ["O", 0.1529, 0.2411, 0.555], ["O", 0.0015, 0.6586, 0.9461], ["Lu", 0.4204, 0.7902, 0.7547], ["O", 0.6495, 0.1575, 0.482], ["O", 0.4058, 0.8475, 0.9766], ["O", 0.995, 0.8713, 0.7866], ["Lu", 0.0504, 0.8917, 0.6522], ["Lu", 0.8399, 0.1261, 0.6419], ["O", 0.3558, 0.2748, 0.6326], ["O", 0.2984, 0.564, 0.9427], ["O", 0.4239, 0.9017, 0.6276], ["Lu", 0.3752, 0.9767, 0.8441], ["Lu", 0.8584, 0.9855, 0.9137], ["O", 0.6751, 0.6371, 0.618], ["Lu", 0.7122, 0.2571, 0.9322], ["O", 0.4913, 0.556, 0.8781], ["O", 0.5301, 0.2252, 0.954], ["O", 0.4861, 0.5758, 0.5038], ["Lu", 0.5093, 0.2513, 0.8291], ["O", 0.5254, 0.0889, 0.6567], ["O", 0.3576, 0.4508, 0.566], ["O", 0.3143, 0.7583, 0.5074], ["O", 0.4939, 0.9004, 0.8017], ["Lu", 0.4208, 0.7077, 0.9137], ["Lu", 0.3578, 0.3436, 0.7326], ["Lu", 0.0593, 0.0317, 0.8235], ["O", 0.5372, 0.4494, 0.6344], ["O", 0.0251, 0.6142, 0.7602], ["Lu", 0.5464, 0.6011, 0.6737], ["Lu", 0.3278, 0.466, 0.6345], ["O", 0.544, 0.2916, 0.719], ["Lu", 0.8527, 0.9824, 0.7415], ["O", 0.5137, 0.7622, 0.5641]]}, "structure_after_r2scan": {"lattice_angstrom": [[11.336, 0.0, 0.0], [0.0, 11.336, 0.0], [0.0, 0.0, 31.16]], "sites_fractional": [["Ga", 0.0005, 0.9657, 0.4599], ["Ga", 0.2758, 0.2855, 0.4402], ["Ga", 0.0288, 0.5257, 0.4569], ["Ga", 0.2407, 0.7449, 0.4522], ["Ga", 0.5492, 0.0412, 0.4612], ["Ga", 0.7639, 0.2426, 0.45], ["Ga", 0.4772, 0.4792, 0.4558], ["Ga", 0.782, 0.77, 0.4618], ["As", 0.1191, 0.3836, 0.405], ["As", 0.3863, 0.1223, 0.4128], ["As", 0.1325, 0.8788, 0.407], ["As", 0.3763, 0.6229, 0.4077], ["As", 0.6279, 0.3765, 0.4115], ["As", 0.8903, 0.1119, 0.4112], ["As", 0.6354, 0.8809, 0.4135], ["As", 0.8738, 0.6226, 0.4138], ["Ga", 0.9989, 0.246, 0.3633], ["Ga", 0.256, 0.005, 0.3638], ["Ga", 0.9997, 0.7479, 0.3656], ["Ga", 0.2524, 0.5034, 0.3611], ["Ga", 0.5038, 0.2529, 0.3646], ["Ga", 0.7547, 0.0011, 0.3643], ["Ga", 0.5052, 0.755, 0.3653], ["Ga", 0.7499, 0.5021, 0.3653], ["As", 0.125, 0.125, 0.3183], ["As", 0.375, 0.375, 0.3183], ["As", 0.125, 0.625, 0.3183], ["As", 0.375, 0.875, 0.3183], ["As", 0.625, 0.125, 0.3183], ["As", 0.875, 0.375, 0.3183], ["As", 0.625, 0.625, 0.3183], ["As", 0.875, 0.875, 0.3183], ["Ga", 0.0, 0.0, 0.2729], ["Ga", 0.25, 0.25, 0.2729], ["Ga", 0.0, 0.5, 0.2729], ["Ga", 0.25, 0.75, 0.2729], ["Ga", 0.5, 0.0, 0.2729], ["Ga", 0.75, 0.25, 0.2729], ["Ga", 0.5, 0.5, 0.2729], ["Ga", 0.75, 0.75, 0.2729], ["As", 0.125, 0.375, 0.2274], ["As", 0.375, 0.125, 0.2274], ["As", 0.125, 0.875, 0.2274], ["As", 0.375, 0.625, 0.2274], ["As", 0.625, 0.375, 0.2274], ["As", 0.875, 0.125, 0.2274], ["As", 0.625, 0.875, 0.2274], ["As", 0.875, 0.625, 0.2274], ["Ga", 0.0, 0.25, 0.1819], ["Ga", 0.25, 0.0, 0.1819], ["Ga", 0.0, 0.75, 0.1819], ["Ga", 0.25, 0.5, 0.1819], ["Ga", 0.5, 0.25, 0.1819], ["Ga", 0.75, 0.0, 0.1819], ["Ga", 0.5, 0.75, 0.1819], ["Ga", 0.75, 0.5, 0.1819], ["As", 0.125, 0.125, 0.1364], ["As", 0.375, 0.375, 0.1364], ["As", 0.125, 0.625, 0.1364], ["As", 0.375, 0.875, 0.1364], ["As", 0.625, 0.125, 0.1364], ["As", 0.875, 0.375, 0.1364], ["As", 0.625, 0.625, 0.1364], ["As", 0.875, 0.875, 0.1364], ["Ga", 0.0064, 0.9968, 0.0884], ["Ga", 0.242, 0.2546, 0.0894], ["Ga", 0.9928, 0.5042, 0.0876], ["Ga", 0.2413, 0.7534, 0.09], ["Ga", 0.4993, 0.0027, 0.0928], ["Ga", 0.7491, 0.2524, 0.0903], ["Ga", 0.4975, 0.5004, 0.0939], ["Ga", 0.7516, 0.7479, 0.0914], ["As", 0.1202, 0.3845, 0.0403], ["As", 0.3644, 0.1124, 0.0473], ["As", 0.1235, 0.8672, 0.0362], ["As", 0.365, 0.6166, 0.0508], ["As", 0.6135, 0.3802, 0.0455], ["As", 0.8784, 0.127, 0.0462], ["As", 0.6275, 0.8783, 0.0492], ["As", 0.853, 0.6227, 0.039], ["Ga", 0.9942, 0.2515, 0.9973], ["Ga", 0.2927, 0.9577, 0.9947], ["Ga", 0.9681, 0.7565, 0.9913], ["Ga", 0.2729, 0.4898, 0.9954], ["Ga", 0.4689, 0.2597, 0.0073], ["Ga", 0.7686, 0.9831, 0.0044], ["Ga", 0.4931, 0.747, 0.0131], ["Ga", 0.6713, 0.5391, 0.9945], ["O", 0.5196, 0.6445, 0.7934], ["Lu", 0.3273, 0.7741, 0.5894], ["O", 0.8464, 0.4281, 0.8713], ["O", 0.8873, 0.5762, 0.6636], ["O", 0.7503, 0.8551, 0.7847], ["O", 0.2828, 0.7014, 0.8654], ["O", 0.5275, 0.086, 0.8723], ["Lu", 0.0157, 0.2476, 0.7472], ["O", 0.169, 0.6413, 0.5689], ["Lu", 0.9341, 0.6951, 0.7101], ["O", 0.6811, 0.5463, 0.717], ["O", 0.2279, 0.9196, 0.8061], ["O", 0.9951, 0.0458, 0.6154], ["O", 0.5026, 0.9617, 0.5086], ["O", 0.0147, 0.3103, 0.8281], ["Lu", 0.9996, 0.265, 0.8953], ["O", 0.3274, 0.0446, 0.9452], ["O", 0.8759, 0.3655, 0.7656], ["O", 0.5616, 0.6468, 0.9732], ["O", 0.1494, 0.1526, 0.7799], ["Lu", 0.2126, 0.3028, 0.8231], ["O", 0.0918, 0.7113, 0.6767], ["O", 0.3422, 0.1694, 0.7121], ["Lu", 0.0351, 0.5924, 0.6196], ["O", 0.0836, 0.9736, 0.5098], ["O", 0.7407, 0.3058, 0.661], ["Lu", 0.5796, 0.9099, 0.669], ["O", 0.9119, 0.1106, 0.7914], ["O", 0.3493, 0.3489, 0.9775], ["O", 0.3958, 0.635, 0.6249], ["O", 0.9005, 0.8698, 0.6904], ["O", 0.9268, 0.7452, 0.5818], ["O", 0.6559, 0.1351, 0.7966], ["O", 0.3958, 0.1219, 0.7969], ["O", 0.0795, 0.4482, 0.5047], ["Lu", 0.5189, 0.0154, 0.9341], ["O", 0.7926, 0.6163, 0.8151], ["Lu", 0.7395, 0.773, 0.5791], ["Lu", 0.4657, 0.4025, 0.92], ["O", 0.6867, 0.0181, 0.7104], ["Lu", 0.8084, 0.2494, 0.8196], ["O", 0.5381, 0.1967, 0.5724], ["O", 0.1818, 0.4928, 0.837], ["O", 0.3198, 0.0706, 0.579], ["Lu", 0.5122, 0.0042, 0.5767], ["Lu", 0.5546, 0.2669, 0.6435], ["O", 0.6784, 0.9356, 0.6072], ["O", 0.9914, 0.9223, 0.8733], ["Lu", 0.7772, 0.4671, 0.6229], ["O", 0.3693, 0.5075, 0.7013], ["Lu", 0.1403, 0.744, 0.8062], ["O", 0.8817, 0.3176, 0.9607], ["Lu", 0.9722, 0.4975, 0.8141], ["O", 0.9251, 0.1388, 0.7021], ["Lu", 0.6972, 0.2636, 0.5417], ["O", 0.1566, 0.8718, 0.5898], ["Lu", 0.1297, 0.0562, 0.5673], ["O", 0.706, 0.0551, 0.9554], ["Lu", 0.3429, 0.2548, 0.5631], ["O", 0.6103, 0.3312, 0.8824], ["Lu", 0.7128, 0.3725, 0.7302], ["O", 0.1557, 0.1607, 0.8719], ["O", 0.6572, 0.3739, 0.8011], ["O", 0.0798, 0.18, 0.9552], ["O", 0.8346, 0.1646, 0.8859], ["O", 0.279, 0.6696, 0.7679], ["O", 0.9372, 0.4586, 0.5876], ["Lu", 0.9796, 0.3263, 0.545], ["O", 0.1497, 0.4823, 0.6559], ["Lu", 0.0585, 0.7842, 0.5373], ["Lu", 0.6457, 0.9663, 0.8294], ["O", 0.3537, 0.3037, 0.8816], ["O", 0.1857, 0.989, 0.6862], ["O", 0.3524, 0.3818, 0.4771], ["Lu", 0.8954, 0.496, 0.9341], ["Lu", 0.6756, 0.6816, 0.765], ["O", 0.3886, 0.3792, 0.7997], ["Lu", 0.5313, 0.1037, 0.7369], ["O", 0.0661, 0.428, 0.9179], ["O", 0.5642, 0.7563, 0.7114], ["Lu", 0.6721, 0.4981, 0.8508], ["O", 0.6731, 0.4334, 0.5633], ["Lu", 0.8786, 0.7915, 0.835], ["O", 0.0161, 0.6623, 0.8516], ["Lu", 0.2608, 0.0349, 0.7474], ["Lu", 0.3655, 0.561, 0.8216], ["Lu", 0.5302, 0.5525, 0.5728], ["O", 0.6991, 0.7434, 0.5107], ["O", 0.8419, 0.3072, 0.4952], ["O", 0.8772, 0.8871, 0.975], ["Lu", 0.1452, 0.5912, 0.8976], ["O", 0.7013, 0.4654, 0.9435], ["Lu", 0.333, 0.0697, 0.6524], ["Lu", 0.2519, 0.205, 0.9292], ["O", 0.1708, 0.3795, 0.7484], ["Lu", 0.5082, 0.7681, 0.4991], ["O", 0.752, 0.8822, 0.8764], ["O", 0.1151, 0.6591, 0.4756], ["O", 0.912, 0.8448, 0.4825], ["Lu", 0.18, 0.5561, 0.7186], ["O", 0.4731, 0.8722, 0.8936], ["O", 0.8363, 0.2202, 0.5813], ["O", 0.4224, 0.9488, 0.7195], ["Lu", 0.2448, 0.542, 0.5195], ["O", 0.1504, 0.2401, 0.5525], ["O", 0.0007, 0.6562, 0.9469], ["Lu", 0.4247, 0.7886, 0.7565], ["O", 0.6482, 0.1576, 0.4805], ["O", 0.4049, 0.845, 0.9779], ["O", 0.9966, 0.866, 0.7861], ["Lu", 0.0595, 0.897, 0.6521], ["Lu", 0.8409, 0.1234, 0.6413], ["O", 0.3518, 0.2697, 0.6306], ["O", 0.2974, 0.5678, 0.9442], ["O", 0.4186, 0.9026, 0.627], ["Lu", 0.3748, 0.9775, 0.8453], ["Lu", 0.8612, 0.9828, 0.9134], ["O", 0.6659, 0.6372, 0.6177], ["Lu", 0.7148, 0.2546, 0.9322], ["O", 0.4937, 0.5548, 0.8788], ["O", 0.5329, 0.2236, 0.9548], ["O", 0.4928, 0.5726, 0.5023], ["Lu", 0.5127, 0.2474, 0.8296], ["O", 0.5221, 0.0887, 0.6567], ["O", 0.3527, 0.4489, 0.5645], ["O", 0.311, 0.751, 0.506], ["O", 0.4925, 0.896, 0.8043], ["Lu", 0.4214, 0.706, 0.9145], ["Lu", 0.3625, 0.3419, 0.7338], ["Lu", 0.0617, 0.0271, 0.8231], ["O", 0.5279, 0.4469, 0.6336], ["O", 0.034, 0.6135, 0.7616], ["Lu", 0.5353, 0.5972, 0.674], ["Lu", 0.3195, 0.4602, 0.6336], ["O", 0.5459, 0.2878, 0.7176], ["Lu", 0.8505, 0.9862, 0.7414], ["O", 0.5093, 0.7615, 0.5633]]}, "definitions": "The barrier for holes is the channel's valence edge less the insulator's, and that for electrons is the insulator's conduction edge less the channel's. By our own rule, the glass's valence edge passes over one filled level for every 20 anions, which in oxides usually puts it 0.2 to 0.7 eV under the highest, and with nitrogen can put it further. Its conduction edge passes over up to as many empty levels that are spread over fewer than ten atoms.", "run_times": ["r²SCAN and HSE06 on the channel's crystal in our DFT code (8 atoms): 46 s on 16 vCPUs (Intel Xeon).", "melt, quench and vibrations of the glass with PET-MAD, 6 runs (100 atoms): 776 to 1,995 s each on 4 vCPUs (AMD EPYC, Intel Xeon).", "r²SCAN relaxation of the glass in our DFT code, 6 runs (100 atoms): 135 to 831 s each on 16 vCPUs (AMD EPYC).", "levels of the glass in our DFT code, once with HSE06 and twice with dielectric-dependent PBE0, 6 runs (100 atoms): 531 to 915 s each on 16 vCPUs (AMD EPYC, Intel Xeon).", "melt and quench of the insulator on the channel with PET-MAD, 10 runs (225 atoms): 947 to 2,657 s each on 16 vCPUs (AMD EPYC).", "r²SCAN relaxation of the stack in our DFT code, 10 runs (225 atoms): 284 to 628 s each on 16 vCPUs (AMD EPYC, Intel Xeon)."]}